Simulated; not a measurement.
{"kind": "the pinning of a ferroelectric domain wall by a point defect", "material": "BaTiO₃", "phase": "the tetragonal perovskite (P4mm), whose non-polar parent is cubic", "condition": "a bulk crystal with a and b held at SrTiO₃'s measured lattice constant (doi:10.1007/s002690000103) and c relaxed, as in an epitaxial film", "wall": "180° wall on (100)", "defect": "Pb in place of Ba, neutral", "site": "at (0, 0, 0) of the non-polar parent's cell", "method": "Plane-wave PAW DFT at 0 K, with no applied field and no zero-point energy, in our DFT code, whose builds are named with the runs below. The main method is r²SCAN+rVV10, on whose forces the structures were relaxed. The periodic cell has 180 sites and two walls, and is 35 Å long. Its vectors are held at the clean cell's, midway through a step. The defect repeats every 7.8 Å along the wall, one to 65 Å², and every energy is for that area. One wall was put at 4 places, 3.9 Å apart. At each, the defect began on its own site, wherever the switching had carried that, and its diffusion wasn't searched. Deep in a domain the defect lies 11.7 Å or more from either wall. Each time DFT relaxed it, the learned potential PET-MAD then relaxed 11 shaken copies, and DFT tried the lowest other forms that it found, and those from the wall's other places, if any. A wall's stated distance leaves out any slide or lean of under a fifth of a step. At its lowest place, the host's moves and any empty site count from a clean cell whose wall lies only about there, which can shift them by 0.1 Å or more. A climbing elastic band joins each place to the next. It began on the clean wall's path, and on another too where PET-MAD found a lower one from other orders of the moving rows. The wall was held flat, so that all the rows of atoms in one plane reverse together, and PET-MAD proposed the band's steps. A wall that moves row by row meets lower barriers. The values in r²SCAN, PBEsol, LDA and HSE06 are single points on the main method's structures, which tend to agree better than separate relaxations would. In one test such points' barriers in the LDA and HSE06 changed by 15 mJ/m² with the cell's length, or about a fifth of a typical 180° wall's. Our DFT code's energies are on a shifted 3×3×1 k-mesh, where the relaxations and the images of the bands had 2×2×1, at a cutoff of 540 eV (510 in HSE06). Its search for lower electronic states was on for each of those points, which were closed shells, without spin.", "numerical_checks": "For 55 cases in AlN, GaN and ZnO, a cell of 1.5 or 2 times the area, with longer columns, changed 54 bindings by 0.012 eV on average (7% of their mean size, and 0.15 eV at most, though some under 0.04 eV rose by half or more), and one by 0.22 eV, or 46% (GaN's N vacancy with a charge of +3, which took another form in the wider cell). But the barrier through the defect, less the clean wall's, fell in 46 of the 47 that have one, on average by about 100% of its mean size, and in nine enough to change its sign. For three defects in PbTiO₃, at 2.25 times the area, those two changes were 27% and 87%. For six at HfO₂'s Pbca wall, at twice the area, they were 7% and 104%, and for a charged vacancy the second changed sign. At another of HfO₂'s (010) walls three bindings fell by 8 to 38%, most for a charged vacancy that had held the wall partway through a step. So barriers, and such bindings, hold only for the cell that is named. Other walls of fluorites, and the niobates, hadn't been compared so. In 16 cases VASP's bindings on the same structures differed by 4% on average. Three times as many shaken copies changed none of 15 defects in AlN, HfO₂ and PbTiO₃ by over 1 meV, but shakes can miss a lower form altogether. Only fluorites can have had such starts, and the method says if they did. ", "series": ["The 180° wall on (100), in BaTiO₃, a bulk crystal with a and b held at SrTiO₃'s measured lattice constant (doi:10.1007/s002690000103) and c relaxed, as in an epitaxial film, with a defect at (0, 0, 0) of the non-polar parent's cell, in a supercell of 180 sites, changing the defect"], "lab_check": "No measured barrier or binding energy was found, nor any directly measured wall energy, so those are unchecked. The check on walls' widths was missed. In the main method PbTiO₃'s 90° wall has a width 2ξ of 3.5 Å, against 10 to 15 Å imaged at room temperature (65 to 77% less), and its energy of 70 mJ/m² is 40% above an estimate from those images (both as quoted in arXiv:cond-mat/0109257). Its 180° wall on SrTiO₃'s lattice goes from −90% to +90% in 1.4 cells, against 2 to 3 (arXiv:2209.01912). BaTiO₃'s 90° wall couldn't be compared, since its unstrained tetragonal phase is unstable at 0 K. PbTiO₃'s c/a is 1.086 in the main method and 1.167 in plain r²SCAN, against 1.064 at room temperature (2 and 10% more; doi:10.1107/S2052520616005114). Fe paired with an oxygen vacancy pins walls more than Nb does, as the hardening of PZT suggests (PMC5458888).", "frame": "The wall lies in the xy plane, with the domain A above it and B below, and a step moves it upwards, so that B grows. From the non-polar parent, A's cations are shifted against its anions towards +x, and B's towards −x, and at a 90° wall both towards +z as well. A row is a line of atoms along x.", "meanings": "The binding energy is how far the lowest of the wall's places lies below the defect deep in the domain that it prefers. It's about zero or negative for a defect that repels the wall. The highest climb is the largest rise from any place to a later one as the wall passes, where steps beyond those calculated are taken to have the clean barrier.", "binding_energy_eV": {"r²SCAN+rVV10": 0.0, "r²SCAN": 0.0, "PBEsol": 0.0, "LDA": 0.0, "HSE06": 0.001}, "energy_deep_in_B_less_that_deep_in_A_eV": {"r²SCAN+rVV10": 0.0, "r²SCAN": 0.0, "PBEsol": 0.0, "LDA": 0.0, "HSE06": 0.0}, "clean_wall's_barrier_eV": {"r²SCAN+rVV10": 0.321, "r²SCAN": 0.337, "PBEsol": 0.335, "LDA": 0.378, "HSE06": 0.435}, "barrier_of_the_step_through_the_defect_upwards_and_downwards_eV": {"r²SCAN+rVV10": [0.268, 0.386], "r²SCAN": [0.282, 0.405], "PBEsol": [0.281, 0.398], "LDA": [0.312, 0.457], "HSE06": [0.366, 0.514]}, "highest_climb_to_pass_the_defect_upwards_and_downwards_eV": {"r²SCAN+rVV10": [0.386, 0.386], "r²SCAN": [0.405, 0.405], "PBEsol": [0.398, 0.399], "LDA": [0.457, 0.458], "HSE06": [0.515, 0.515]}, "agreement": "Every method puts the defect's binding energy to the wall within 0.02 of zero. Every method puts the barrier of the step through the defect, as the mean of its two directions, less the clean wall's within 0.02 of zero. The methods agree on the sign of the highest climb to pass the defect, in the harder direction, less the clean wall's barrier, and span 21% of the largest value.", "as_the_wall_passes": {"states": ["defect deep in A", "wall 3.9 Å below the defect", "top of band 1", "wall 0.0 Å above the defect", "top of band 2", "wall 3.9 Å above the defect", "top of band 3", "wall 7.8 Å above the defect", "defect deep in B"], "energies_eV": {"r²SCAN+rVV10": [0.0, 0.0, 0.386, 0.118, 0.386, 0.0, 0.321, 0.0, 0.0], "r²SCAN": [0.0, 0.0, 0.405, 0.122, 0.405, 0.0, 0.337, 0.0, 0.0], "PBEsol": [0.0, 0.0, 0.398, 0.117, 0.398, 0.0, 0.335, 0.0, 0.0], "LDA": [0.0, 0.0, 0.457, 0.145, 0.457, 0.0, 0.378, 0.0, 0.0], "HSE06": [0.0, 0.0, 0.514, 0.148, 0.514, 0.0, 0.435, -0.001, 0.0]}}, "in_r²SCAN+rVV10": {"clean_wall_energy_mJ_per_m2": 18, "single_domain": {"lattice_Å": {"a": 3.905, "c": 4.159}, "tensile_stress_GPa": {"a": -4.9, "c": 0.0}, "change_of_polarisation_as_the_wall_passes_by_Berry_phases_µC_per_cm2": 86.8}, "deep_in_A": {"Pb in place of Ba": {"distances_to_the_nearest_counter_ions_Å": [2.56, 2.57, 2.57, 2.57, 2.77, 2.77], "Bader_charge": 1.42}, "furthest_move_of_a_host_atom": "O, by 0.05 Å"}, "deep_in_B": {"Pb in place of Ba": {"distances_to_the_nearest_counter_ions_Å": [2.56, 2.56, 2.57, 2.57, 2.77, 2.77], "Bader_charge": 1.42}, "furthest_move_of_a_host_atom": "O, by 0.05 Å"}, "at_the_lowest_of_the_wall's_places": {"Pb in place of Ba": {"distances_to_the_nearest_counter_ions_Å": [2.56, 2.56, 2.57, 2.57, 2.77, 2.77], "Bader_charge": 1.42}, "furthest_move_of_a_host_atom": "O, by 0.05 Å"}}, "from_the_last_filled_level_to_the_first_empty_one_on_the_k-mesh_deep_in_A_deep_in_B_and_at_the_lowest_place_eV": {"r²SCAN+rVV10": [2.51, 2.5, 2.51], "HSE06": [3.62, 3.61, 3.62], "with_the_walls_and_no_defect": {"r²SCAN+rVV10": 2.52, "HSE06": 3.63}}, "structure_in_r²SCAN+rVV10": {"about": "The atoms within 3.9 Å of the defect at the lowest of the wall's places, in Å from it.", "atoms": ["Pb 0.000 0.000 0.000", "O -1.692 -1.919 -0.002", "O -1.693 1.926 -0.002", "O -1.701 0.003 1.922", "O -1.701 0.003 -1.925", "O 0.411 -1.934 1.934", "O 0.411 -1.934 -1.937", "O 0.411 1.941 1.934", "O 0.411 1.942 -1.938", "O 2.454 0.006 1.964", "O 2.454 0.006 -1.966", "O 2.461 -1.962 -0.001", "O 2.461 1.974 -0.001", "Ti -1.901 -1.957 1.959", "Ti -1.902 -1.958 -1.962", "Ti -1.901 1.962 1.959", "Ti -1.901 1.961 -1.961", "Ti 2.229 1.934 1.924", "Ti 2.229 -1.936 1.924", "Ti 2.229 -1.934 -1.928", "Ti 2.229 1.935 -1.927"]}, "notes_on_the_results": {"doubts": ["Deep in A the defect shifted 1 of the rows beside it by over a third of a reversal.", "Deep in B the defect shifted 1 of the rows beside it by over a third of a reversal."]}, "run_times": ["r²SCAN+rVV10 relaxation of the unit cell in our DFT code, with starts or steps proposed by the learned potential PET-MAD, and its Berry phases, 2 runs (5 atoms): 30 to 33 s each on 8 vCPUs (AMD EPYC).", "r²SCAN+rVV10 relaxations and elastic bands of a clean wall in our DFT code, with starts or steps proposed by the learned potential PET-MAD (45 atoms): 736 s on 8 vCPUs (AMD EPYC).", "r²SCAN+rVV10 single points in our DFT code, with a search for lower electronic states (45 atoms): 212 s on 8 vCPUs (AMD EPYC).", "r²SCAN+rVV10 relaxations and elastic bands of the clean wall in the defect's cell, in our DFT code, with starts or steps proposed by the learned potential PET-MAD (180 atoms): 3,442 s on 16 vCPUs (AMD EPYC).", "r²SCAN+rVV10 relaxations of the defect with the wall at one place, in our DFT code, with starts or steps proposed by the learned potential PET-MAD, 6 runs (180 atoms): 190 to 724 s each on 16 vCPUs (AMD EPYC, Intel Xeon).", "r²SCAN+rVV10 relaxations in our DFT code, where the defect's forms at the wall's places differed, from each other's: 7 s on 16 vCPUs (AMD EPYC).", "r²SCAN+rVV10 elastic bands of one step of the wall, in our DFT code, with starts or steps proposed by the learned potential PET-MAD, 3 runs (180 atoms): 733 to 1,785 s each on 16 vCPUs (AMD EPYC, Intel Xeon).", "r²SCAN+rVV10 single points in our DFT code, with a search for lower electronic states, 2 runs (180 atoms): 2,652 to 3,115 s each on 16 vCPUs (Intel Xeon, Intel Xeon 6975P-C).", "r²SCAN single points in our DFT code, with a search for lower electronic states, 2 runs (180 atoms): 2,576 to 3,349 s each on 16 vCPUs (Intel Xeon, Intel Xeon 6975P-C).", "PBEsol single points in our DFT code, with a search for lower electronic states, 2 runs (180 atoms): 1,101 to 1,127 s each on 16 vCPUs (AMD EPYC 9755, Intel Xeon).", "LDA single points in our DFT code, with a search for lower electronic states, 2 runs (180 atoms): 327 to 1,073 s each on 16 vCPUs (AMD EPYC, AMD EPYC 9755).", "HSE06 single points in our DFT code, with a search for lower electronic states, 2 runs (180 atoms): 205 to 362 s each on one H100."]}